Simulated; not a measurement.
{"formula": "C10H20MoN2O2", "space_group": "P-1", "property": "Bader charges", "method": {"name": "r²SCAN+rVV10, with Bader's analysis of the density", "program": "our DFT code", "known_error": "In our tests on over 100 crystals, our DFT code's and VASP's mean charges of an element differed by 0.01 e in the median, and by about 0.3 e at most, in perchlorates, where our DFT code's match a calculation with all the electrons."}, "notes": ["Sites are numbered by element in the order of the structure's list, and are given only where an element's atoms differ by 0.05 e or more.", "A Bader charge is not an oxidation state: in a salt it's usually smaller, and in an alloy it also counts how the atoms share the space.", "Our own script averages the atoms' charges, and gives any maximum of the density on a bond between two like atoms of a non-metal or metalloid to those atoms.", "The remaining notes are on the crystal's structure and ground state.", "In a crystal of molecules, the gap in r²SCAN+rVV10 was typically 35 to 45% narrower than by G₀W₀ in our tests."], "structure": {"cell": {"a": 8.101, "b": 8.866, "c": 9.364, "alpha": 68.63, "beta": 76.44, "gamma": 66.1}, "sites": [["N", "2i", 0.1643, 0.1976, 0.394], ["N", "2i", 0.2177, 0.0052, 0.6337], ["H", "2i", 0.0453, 0.5439, 0.374], ["H", "2i", 0.0865, 0.4908, 0.7291], ["H", "2i", 0.0669, 0.6192, 0.1704], ["H", "2i", 0.0736, 0.3092, 0.0974], ["H", "2i", 0.0757, 0.0691, 0.9028], ["H", "2i", 0.159, 0.7598, 0.9063], ["H", "2i", 0.2406, 0.1682, 0.8323], ["H", "2i", 0.2338, 0.413, 0.0147], ["H", "2i", 0.2771, 0.9792, 0.9938], ["H", "2i", 0.3069, 0.1854, 0.1068], ["H", "2i", 0.3003, 0.3552, 0.5287], ["H", "2i", 0.3257, 0.3479, 0.2669], ["H", "2i", 0.3527, 0.591, 0.2373], ["H", "2i", 0.3474, 0.6696, 0.7831], ["H", "2i", 0.3811, 0.6862, 0.9565], ["H", "2i", 0.4394, 0.153, 0.6386], ["H", "2i", 0.4519, 0.9158, 0.7458], ["H", "2i", 0.5074, 0.5409, 0.3683], ["H", "2i", 0.4838, 0.2176, 0.4387], ["H", "2i", 0.4904, 0.7158, 0.1933], ["Mo", "2i", 0.0253, 0.9117, 0.6072], ["C", "2i", 0.0468, 0.5136, 0.2704], ["C", "2i", 0.1947, 0.3411, 0.2639], ["C", "2i", 0.2036, 0.3097, 0.112], ["C", "2i", 0.2216, 0.0437, 0.8825], ["C", "2i", 0.2498, 0.1385, 0.5205], ["C", "2i", 0.268, 0.7692, 0.3648], ["C", "2i", 0.2989, 0.7507, 0.8594], ["C", "2i", 0.3079, 0.931, 0.7754], ["C", "2i", 0.3748, 0.2199, 0.5325], ["C", "2i", 0.415, 0.6461, 0.2877], ["O", "2i", 0.1793, 0.9175, 0.2802], ["O", "2i", 0.2349, 0.7236, 0.511]], "relaxed_in": "r²SCAN+rVV10", "starting_structure": "a measured one from the Crystallography Open Database"}, "values": {"mean_charges_e": {"N": -1.3, "H": 0.02, "Mo": 1.37, "C": 0.34, "O": -1.25}, "charges_of_unlike_sites_e": {"H1": 0.01, "H2": 0.01, "H3": 0.0, "H4": -0.02, "H5": 0.02, "H6": -0.01, "H7": 0.0, "H8": 0.0, "H9": 0.03, "H10": 0.02, "H11": 0.04, "H12": 0.0, "H13": 0.04, "H14": 0.01, "H15": 0.01, "H16": 0.03, "H17": 0.0, "H18": 0.07, "H19": 0.05, "H20": 0.03, "C1": -0.02, "C2": 0.4, "C3": -0.02, "C4": -0.03, "C5": 1.15, "C6": 1.63, "C7": -0.04, "C8": 0.4, "C9": -0.04, "C10": -0.04}, "mean_basin_volumes_Å3": {"N": 11.9, "H": 6.6, "Mo": 14.5, "C": 8.2, "O": 15.5}}, "ground_state": {"method": "r²SCAN+rVV10", "program": "our DFT code", "energy_above_hull_meV_per_atom": 113, "magnetic_order": "none"}, "notes_on_the_results": {"notes": ["The remaining notes are on the crystal's structure and ground state.", "Its volume ends 6% smaller than in the measured structure from which it began. The calculation leaves out thermal and zero-point expansion."]}, "run_times": {"this_property": ["Our DFT code, r²SCAN+rVV10 single point with Bader charges (70 atoms, 80 k-points): 48 s on 16 vCPUs (AMD EPYC)."]}}